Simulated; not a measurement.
{"formula": "BaBe(PO4)F", "space_group": "Cc", "property": "relaxed structure and formation energy", "method": {"name": "r²SCAN", "program": "dft", "known_error": "On oxides and halides in our tests, it missed measured formation enthalpies by 0.07 eV per atom and volumes by 1% on average. Its competing phases and elements may have used any of our builds. Put on one zero, their energies agreed within 0.13 meV per atom in nine of ten, but about one magnetic run in fifty ended in another state."}, "notes": ["A learned potential took the relaxation's first steps, and DFT finished it. No distortion of lower symmetry was looked for, except any that an order of spins or orbitals brings, so the crystal may be unstable against one.", "The hull is built from a list of measured and predicted phases of these elements, in the same method. Most of those were relaxed by a learned potential and then loosely by DFT, which in a few left the potential's cell as it was.", "A label such as O1 counts that element's sites, in the structure's order.", "Our list of phases has no other structure of this formula, so none was compared.", "The gap in r²SCAN is typically 20 to 30% too narrow, by our tests."], "structure": {"cell": {"a": 6.888, "b": 6.891, "c": 9.053, "beta": 111.98}, "sites": [["Ba", "4a", 0, 0.1255, 0], ["Be", "4a", 0.0933, 0.3831, 0.6643], ["P", "4a", 0.4303, 0.1362, 0.8349], ["O", "4a", 0.0075, 0.4354, 0.8029], ["O", "4a", 0.0871, 0.2067, 0.3406], ["O", "4a", 0.2148, 0.1767, 0.7023], ["O", "4a", 0.3985, 0.1256, 0.9951], ["F", "4a", 0.2468, 0.4558, 0.153]], "relaxed_in": "r²SCAN", "before_relaxation": {"source": "a measured one from the Crystallography Open Database", "space_group": "P1", "cell": {"a": 4.875, "b": 4.876, "c": 9.067, "alpha": 105.34, "beta": 105.35, "gamma": 90.11}, "sites": [["Ba", "1a", 0, 0, 0], ["Ba", "1a", 0.25, 0.75, 0.5], ["Be", "1a", 0.6027, 0.5847, 0.1594], ["Be", "1a", 0.8346, 0.3566, 0.6632], ["P", "1a", 0.4169, 0.4387, 0.835], ["P", "1a", 0.6876, 0.1666, 0.3344], ["O", "1a", 0.0009, 0.1677, 0.3412], ["O", "1a", 0.1581, 0.2609, 0.7018], ["O", "1a", 0.3948, 0.3944, 0.9958], ["O", "1a", 0.4169, 0.7503, 0.8418], ["O", "1a", 0.5137, 0.9095, 0.2034], ["O", "1a", 0.5617, 0.4425, 0.3038], ["O", "1a", 0.6453, 0.1457, 0.4948], ["O", "1a", 0.691, 0.3112, 0.8024], ["F", "1a", 0.8262, 0.6632, 0.653], ["F", "1a", 0.9121, 0.5757, 0.1518]]}}, "values": {"formation_energy_eV_per_atom": -3.182, "energy_above_hull_meV_per_atom": 0, "cohesive_energy_eV_per_atom": 5.86, "band_gap_eV": 7.08, "gap_is_direct": false, "least_direct_gap_eV": 7.28, "density_g_per_cm3": 4.34, "volume_Å3_per_atom": 12.45, "magnetic_order": "none", "dimensions_of_bonding": 3, "is_polar": true, "nearest_neighbours_Å": {"P–O": 1.52, "Be–F": 1.56, "Ba–O": 2.76}, "neighbours": {"Ba": "6 O at 2.76 to 2.97 Å and 3 F (1 at 2.85, 1 at 2.87 and 1 at 3.02 Å) [4 more O at 3.43 to 3.51 Å]", "Be": "1 F at 1.56 Å and 3 O (1 at 1.61 and 2 at 1.62 Å) [BeFO₃ tetrahedron]", "P": "4 O (1 at 1.52 and 3 at 1.55 Å)", "O1, O3 and O4": "1 P at 1.55 Å, 1 Be at 1.61 to 1.62 Å and 1 Ba at 2.76 to 2.80 Å", "O2": "1 P at 1.52 Å and 3 Ba (1 at 2.89, 1 at 2.90 and 1 at 2.97 Å)", "F": "1 Be at 1.56 Å and 3 Ba (1 at 2.85, 1 at 2.87 and 1 at 3.02 Å)"}, "shortest_distances_of_other_pairs_Å": {"Ba–Be": 3.63}, "lowest_mixture_of_other_formulas": [{"formula": "BaBe2(PO4)2", "space_group": "P-3m1", "share_of_atoms": 0.625, "formation_energy_eV_per_atom": -2.925, "structure_is_from": "the Materials Project"}, {"formula": "Ba5(PO4)3F", "space_group": "P6_3/m", "share_of_atoms": 0.202, "formation_energy_eV_per_atom": -3.229, "structure_is_from": "the Materials Project"}, {"formula": "BaBeF4", "space_group": "Pnma", "share_of_atoms": 0.173, "formation_energy_eV_per_atom": -3.941, "structure_is_from": "the Materials Project"}], "energy_above_that_mixture_meV_per_atom": -19}, "measured": ["Measured at an unlisted temperature, in space group P1: a = 4.875 Å, b = 4.876 Å, c = 9.067 Å, α = 105.34°, β = 105.35° and γ = 90.11° (Soviet Physics Crystallography 25, 28, 1980; COD 9016263). The relaxed volume is 0.3% smaller. The relaxed crystal is more symmetric than the measured one: its cell's shape differs by strains of up to 0.1%, and its atoms are displaced by up to 0.05 Å.", "Measured on BaBe(PO4)F (babefphite, P1): density 4.31 g/cm³ (measured specific gravity, natural mineral).", "Measured on BaBePO4F (P1): volume 12.49 Å³/atom (diffraction)."], "notes_on_the_results": {"notes": ["The crystal's relaxation began in space group P1 with 16 atoms in the primitive cell, and ended within 0.03 Å of the higher symmetry of space group Cc.", "Through its 6 O and 3 F, Ba shares edges with 4 Ba, and corners with 4 Ba, 6 Be and 6 P. Through its 3 O and 1 F, Be shares corners with 6 Ba and 3 P. Through its 4 O, P shares corners with 6 Ba and 3 Be.", "The formation energy is relative to bcc Ba, hcp Be, black P (measured enthalpies usually start from red P or else from white P, which lies higher), O₂ molecules and F₂ molecules.", "The relaxed crystal is itself among the listed phases, one from the Materials Project, and the Materials Project or the COD lists a sample in its space group.", "No moments survive from a start with parallel spins.", "The band gap is indirect, from a point near k = (0.39, 0.47, 0.09) to Γ. The least direct gap lies at Γ. Here k is in the reciprocal axes of the conventional cell."]}, "run_times": {"relaxation_and_ground_state": ["r²SCAN single point (16 atoms, 48 k-points, spin-polarised): 8 s on 16 vCPUs (AMD EPYC).", "r²SCAN relaxation, 2 runs (16 atoms): 16 s (48 k-points, 8 steps) and 16 s (224 k-points, 2 steps) on 16 vCPUs (AMD EPYC).", "r²SCAN single point with band energies, 2 runs (16 atoms, 48 k-points): 13 s (bands at 59 k-points) and 14 s (bands at 173 k-points) on 16 vCPUs (AMD EPYC).", "r²SCAN single point with band energies (16 atoms, 48 k-points, bands at 15 k-points): 15 s on 4 vCPUs (AMD EPYC).", "Together these used 19 vCPU-minutes."]}}